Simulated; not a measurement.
{"formula": "Ba2B2O5", "space_group": "Immm", "property": "refractive index and optical absorption", "method": {"name": "r²SCAN by independent particles, moved to HSE06's gap, without excitons, local fields, phonons or spin–orbit coupling", "program": "dft", "known_error": "In our tests on 54 crystals with direct gaps over 1.2 eV, it missed the refractive index measured below the gap by 3% on average, while Abbe numbers were about a quarter too high, and absorption near the edge was often only half the measured."}, "notes": ["The remaining notes are on the crystal's structure and ground state.", "The gap in r²SCAN is typically 20 to 30% too narrow, by our tests."], "caution": "The crystal's structure or ground state is in some doubt; see the notes after the results.", "values": {"refractive_index_at_long_wavelengths": 1.62, "electronic_permittivity": 2.63, "refractive_index_at_589_nm": 1.64, "refractive_index_at_589_nm_by_polarisation": {"along a": 1.59, "along b": 1.66, "along c": 1.67}, "birefringence_at_long_wavelengths": 0.07, "birefringence_at_589_nm": 0.076, "abbe_number": 52, "onset_of_direct_absorption_at_1_per_μm_eV": 5.95, "onset_above_band_gap_eV": 1.4, "onset_of_direct_absorption_at_10_per_μm_eV": 6.67, "direct_absorption_at_589_nm_per_μm": 0, "efficiency_of_an_ideal_solar_cell_0.5_μm_thick_by_direct_absorption_percent": 0.0}, "structure": {"cell": {"a": 4.106, "b": 5.787, "c": 13.573}, "sites": [["Ba", "4i", 0, 0, 0.331], ["B", "4i", 0, 0, 0.1021], ["O", "2a", 0, 0, 0], ["O", "8l", 0, 0.2058, 0.1522]], "relaxed_in": "r²SCAN", "starting_structure": "a calculated one from the Alexandria database"}, "ground_state": {"method": "r²SCAN", "program": "dft", "energy_above_hull_meV_per_atom": 87, "magnetic_order": "none"}, "notes_on_the_results": {"notes": ["Every transition is moved up by 1.08 eV, which makes the least direct gap 4.55 eV, as in HSE06. That is also its band gap.", "The transition across r²SCAN's least direct gap, at Γ, is weak: its Kane energy 2|p|²/m is 0.04 eV, as a mean over polarisations (0.00 along a, 0.11 along b and 0.00 along c). The first transition at that point whose mean Kane energy is 1 eV or more lies 1.48 eV higher.", "Direct absorption that is under 1 per μm, but can still matter in a thick piece, begins at the least direct gap of 4.55 eV.", "Some polarisation reaches 1 per μm at 5.78 eV, and at 6.30 eV all of them do, a spread of 0.53 eV. By axis, it is first reached at 6.30 eV along a, 5.78 eV along b and 6.01 eV along c.", "Up to 12 eV, the mean ε₂, smoothed by 0.1 eV, has peaks of 2.6 at 9.1 eV, 2.9 at 9.7 eV and 2.6 at 11.6 eV.", "The onsets share the error of HSE06's gap. In our tests on crystals other than halides to which it gave 4 to 6 eV, HSE06 missed 14 measured band gaps by 0.4 eV on average, nearly always too narrow, and 28 edges of absorption by as much, either way.", "The remaining notes are on the crystal's structure and ground state.", "Another structure of this formula, one from the Materials Project in space group P2_1/c, lies 83 meV per atom below the crystal."]}, "run_times": {"this_property": ["HSE06 single point with band energies (9 atoms, 48 k-points, bands at 3 k-points): 6 s on 16 vCPUs (AMD EPYC).", "r²SCAN single point with independent-particle optics (9 atoms, 135 k-points, 71 bands, k·p interpolation between the k-points): 54 s on 4 vCPUs (Intel Xeon).", "r²SCAN single point with independent-particle optics (9 atoms, 135 k-points, 1 k-point for the optics, 27 empty bands): 15 s on 4 vCPUs (Intel Xeon).", "Together these used 6.2 vCPU-minutes."]}}